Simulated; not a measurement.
{"material": "amorphous Ta₅₈Ti₃₀Nb₁₂ oxide", "family": "optical oxide films and glasses", "design": {"base": "Ta", "second": "Nb", "second_percent": 12, "third": "Ti", "third_percent": 30, "fourth": null, "fourth_percent": 0}, "nominal_atomic_percent": {"Nb": 3.58, "O": 70.15, "Ta": 17.31, "Ti": 8.96}, "method": "The learned potential PET-MAD-S 1.6 cooled 6 melts of about 100 atoms (starting temperature 4200 to 4400 K) at 91 to 98 K/ps, with its pressure corrected to DFT's, to 45% of their starting temperature, and then to 300 K in a few ps. r²SCAN+rVV10 then relaxed each glass's atoms and volume at 0 K. Springs kept the hot anions from pairing. So fast a quench leaves more disorder than a real glass has, and the composition may really crystallise or unmix. VASP then calculated the cells in r²SCAN+rVV10 at one k-point, without spin. A cell counts as relaxed if no force is over 0.15 eV/Å. A learned potential proposes how the ions follow a strain or a field, and directions in which it slides are pinned. That can leave one cell's modulus a fifth too high. The moduli are Voigt's averages, an upper bound. Neighbours are counted within 1.32 times the cation's usual distance to its three nearest anions, and their means are over the cations. The mean bond length averages each kind of bond's median. The formation energy is from the elements' crystals and molecules, whose runs had their own cutoff and k-meshes, with no correction. The electrons' responses are plain r²SCAN's. The spectrum is of independent electrons on a finer mesh, with the empty bands raised by HSE06's shift. Tauc's line is fitted where α is 30,000 to 200,000 per cm, and no gap is given where it ends well below the cells' lowest transitions. The index is at 633 nm, from ε∞ in a finite field, with that spectrum's dispersion.", "check_against_measurements": {"summary": "Against measurements on dense films and bulk glasses of oxides and oxynitrides, this method's mean error, and its root-mean-square error in a change, were: density 1% low and 5% (45 cases); Young's modulus 18% low and 21% (29 cases); index 1% high and 3% (34 cases); dielectric constant κ 3% low and 37% (76 cases); Tauc gap 13% low and 23% (31 cases, and 1 with no value). Over amorphous materials of all sorts, they were 1% high and 2% for 50 bond lengths, and 1% high and 13% for 53 coordination numbers. No formation energy or thermal conductivity was compared.", "properties": {"density": {"bar": "met", "least_change_taken_as_resolved": "12%"}, "Young's modulus": {"bar": "missed, with an error in a change of 21% (23% among films), against a bar of 11% and 64% for predicting no change", "least_change_taken_as_resolved": "26%"}, "refractive index": {"bar": "missed, with an error in a change of 4.1% among films, against a bar of 3.5% and 19% for predicting no change", "least_change_taken_as_resolved": "7%"}, "dielectric constant κ": {"bar": "missed, with an error in a change of 37% (45% among films), against a bar of 15% and 90% for predicting no change", "least_change_taken_as_resolved": "57%"}, "Tauc gap": {"bar": "missed, with an error in a change of 23%, against a bar of 9% and 39% for predicting no change", "least_change_taken_as_resolved": "26%"}, "mean bond length": {"bar": "missed, with an error in a change of 2.7% among films, against a bar of 2% and 22% for predicting no change", "least_change_taken_as_resolved": "4%"}, "mean coordination number": {"bar": "missed, with an error in a change of 13% (15% among films), against a bar of 10% and 69% for predicting no change", "least_change_taken_as_resolved": "17%"}}}, "density_g_per_cm3": {"mean": 6.196, "standard_error": 0.103, "cells": 6}, "youngs_modulus_gpa": {"mean": 87.43, "standard_error": 5.183, "cells": 6}, "refractive_index": {"mean": 2.2, "standard_error": 0.022, "cells": 4}, "static_dielectric_constant": {"mean": 21.934, "standard_error": 2.787, "cells": 4}, "tauc_gap_ev": {"mean": 4.382, "standard_error": 0.04, "cells": 4}, "mean_coordination": {"mean": 5.494, "standard_error": 0.04, "cells": 6}, "mean_bond_length_angstrom": {"mean": 1.944, "standard_error": 0.009, "cells": 6}, "formation_energy_ev_per_atom": {"mean": -3.064, "standard_error": 0.009, "cells": 6}, "reuss_lower_bound_on_youngs_modulus_gpa": 77.087, "neighbours": {"Nb": {"O": {"number": 5.636, "median_distance_angstrom": 1.98}}, "O": {"Nb": {"number": 0.293, "median_distance_angstrom": 1.98}, "Ta": {"number": 1.39, "median_distance_angstrom": 1.956}, "Ti": {"number": 0.655, "median_distance_angstrom": 1.904}}, "Ta": {"O": {"number": 5.654, "median_distance_angstrom": 1.956}}, "Ti": {"O": {"number": 5.13, "median_distance_angstrom": 1.904}}}, "spectrum": {"note": "Near and below the gap it includes the defect states that so fast a quench leaves.", "photon_energy_ev": [3.4, 3.9, 4.4, 4.9, 5.4, 5.9, 6.4, 6.9, 7.4], "epsilon_2": [0.0, 0.0, 0.039, 1.087, 3.453, 5.248, 5.976, 5.789, 5.538]}, "notes_on_the_results": {"remarks": ["HSE06's highest filled and lowest empty levels at Γ, which may be a defect's, lie 4.36, 4.37, 4.39, 4.42 eV apart in the cells. It puts the six levels on each side of the gap 1.15 eV further apart, on average, than r²SCAN does.", "Tauc's line is fitted to the cells' mean r²SCAN spectrum of independent electrons, raised by that much, where α is 30,000 to 200,000 cm⁻¹. α first reaches 10,000 cm⁻¹ at 4.50 eV and 100,000 cm⁻¹ at 4.95 eV.", "The cells' own indices are 2.257, 2.154, 2.200, 2.188, and those cells' mean density is 6.325 g/cm³."]}, "run_times": ["melt and quench on the learned potential PET-MAD-S 1.6 (with VASP's single points, to correct its pressure), 6 runs (97 to 104 atoms): 5,306 to 13,087 s each on 4 vCPUs (AMD EPYC, Intel Xeon).", "r²SCAN+rVV10 relaxation in VASP, 6 runs (97 to 104 atoms): 868 to 2,042 s each on 16 vCPUs (AMD EPYC, Intel Xeon).", "r²SCAN response to a field in VASP, 4 runs (97 to 104 atoms): 990 to 3,643 s each on 16 vCPUs (AMD EPYC, Intel Xeon).", "r²SCAN+rVV10 force constants in VASP, 4 runs (97 to 104 atoms): 815 to 1,814 s each on 16 vCPUs (AMD EPYC).", "r²SCAN+rVV10 elastic constants in VASP, 6 runs (97 to 104 atoms): 947 to 2,274 s each on 16 vCPUs (AMD EPYC, Intel Xeon).", "HSE06 levels in VASP, 4 runs (97 to 104 atoms): 180 to 545 s each on 16 vCPUs (AMD EPYC, Intel Xeon).", "r²SCAN optical spectrum in VASP, 4 runs (97 to 104 atoms): 545 to 1,532 s each on 16 vCPUs (AMD EPYC, Intel Xeon)."]}